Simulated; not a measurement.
{"formula": "YBiO4", "space_group": "P2/c", "property": "point defect", "of": {"defect": "interstitial Y"}, "method": {"name": "r²SCAN supercell at one k-point, searched from several starting structures in PBEsol, corrected for its size, and set against HSE06's band edges", "program": "VASP 6.6.1, with our DFT code for the band edges and the permittivity, and pydefect 0.10.1 for the correction"}, "notes": ["Charges from +3 to +1 were calculated, in a supercell of 72 atoms whose images lie 9.6 Å apart. There, at one mean-value k-point, away from Γ, VASP relaxed seven defect structures with PBEsol, and then, with r²SCAN, the best at each charge that the defect held. A relaxation stops, often at its first step in the second functional, once it is predicted to gain under 4 meV more in the first or 8 meV in the second, and that gain is counted. One that runs out of steps may have up to 50 meV left. The size correction (after Kumagai and Oba) uses a static permittivity of 18 to 32 by axis.", "The remaining notes are on the crystal's structure and ground state.", "The gap in r²SCAN is typically 20 to 30% too narrow, by our tests."], "caution": "Some of these results are doubtful; see the notes after them.", "structure": {"cell": {"a": 5.251, "b": 5.509, "c": 5.469, "beta": 94.39}, "sites": [["Y", "2e", 0, 0.2341, 0.25], ["Bi", "2f", 0.5, 0.7147, 0.25], ["O", "4g", 0.2442, 0.0593, 0.5709], ["O", "4g", 0.2529, 0.4508, 0.9779]], "relaxed_in": "r²SCAN", "starting_structure": "a calculated one, made by putting other elements into a structure from the Materials Project or the Crystallography Open Database and relaxing it with the learned potential PET-OMat"}, "values": {"host_band_gap_eV": 2.16, "stable_charges": null, "transition_levels": [{"charges": "+3/+1", "above_valence_band_eV": 1.96, "below_conduction_band_eV": 0.2}], "formation_energy_with_fermi_level_at_valence_band_top_eV": {"+3": -1.08, "+1": 2.84}, "formation_energy_with_fermi_level_in_mid_gap_eV": 2.16, "growth_for_these_energies": {"chemical_potentials_from_elements_at_0_K_eV": {"Y": -9.66}, "in_equilibrium_with": ["solid Y₃BiO₇ (structure by analogy)", "solid Bi₄O₇ from the Materials Project"]}}, "ground_state": {"method": "r²SCAN", "program": "our DFT code", "energy_above_hull_meV_per_atom": 0, "magnetic_order": "none"}, "notes_on_the_results": {"notes": ["Aligned by the mean electrostatic potential, HSE06's valence-band top lies 0.81 eV below r²SCAN's, and its conduction-band bottom 0.22 eV above r²SCAN's, whose gap is 1.12 eV with the supercell's settings. These values leave out spin–orbit coupling, which widens the ground state's gap by 0.03 eV. Unless it is said below, a deep level stays put while those edges move, so its depth changes by that edge's shift.", "The level (+3/+1) is where those two charges cross, but the charge +2 may be stable between them, since the search for a trapped electron found only one that has at most a quarter of its orbital on any one atom, and whose depth this method can't give. The charge of +1 may not be stable at all, since the state at a charge of +2 may lie lower.", "At a charge of +3, it has 8 O at 2.26 to 2.38 Å. At a charge of +1, it has 8 O at 2.24 to 2.39 Å.", "By these energies the crystal can't form from O₂ at 1000 K and 1 bar (−1.10 eV for O), so the growth that needs the least of that gas is taken, whether or not it is the best. From its element at 0 K, whatever else that would form, it costs 9.66 eV less.", "No run was made at a negative charge, since the search stops where PBEsol shows no level of the defect's own for more electrons, so such a state isn't ruled out.", "These further numbers aren't settled. At a charge of +2 the search for a trapped electron found one that is bound by 0.05 eV, but only 21% of it lies on its leading atom. The distortion that traps the electron costs 0.82 eV, so that its light would peak at 1.29 eV.", "A separate search, for the crystal's doping limits, found this defect lower, with a formation energy at the valence-band top of −1.52 eV at a charge of +4. So which charges are stable isn't settled, nor is any level or energy that this undercuts. No charge more negative than +1 was calculated. The defect may rearrange again to take more carriers, so which of those are stable isn't known.", "These numbers aren't settled, and are only for information. The charges that came out stable are +3, +1 and 0. With the Fermi level at the valence-band top, the formation energy came out at 4.99 eV at a charge of 0. Counted from the valence-band top, the runs put the level (+1/0) at 2.15 eV.", "With the Fermi level less than 0.36 eV above the valence-band top its energy is below zero, so it would form until it had pushed the Fermi level back.", "Only its likeliest places were calculated, so a lower one may have been missed. Only the nearest neighbours are listed, so longer bonds may be left out. Where Y has a partly filled d shell, its levels are less sure, since r²SCAN misplaces such a shell."], "on_the_method": {"known_error": "This sort of defect wasn't checked systematically, but donors' levels deeper than 0.1 eV were 0.4 eV from measured ones on average, and anion vacancies' 0.6 eV; formation energies were 0.5 eV off for Schottky and Frenkel pairs, nearly all in halides, and a like calculation of neutral oxygen vacancies was 0.8 eV off."}}, "run_times": {"this_property": ["Our DFT code, r²SCAN single point (12 atoms, 60 k-points): 5 s on 4 vCPUs (Intel Xeon 6975P-C).", "Our DFT code, HSE06 single point with band energies (12 atoms, 90 k-points, bands at 1 k-point): 70 s on 16 vCPUs (AMD EPYC).", "Our DFT code, r²SCAN single point with band energies (12 atoms, 126 k-points, bands at 4 k-points): 10 s on 4 vCPUs (AMD EPYC).", "Our DFT code, r²SCAN DFPT Γ-point phonons, permittivity and Born charges with their ground state (12 atoms, 150 k-points, further k-points of its own for the field's response): 2.1 min on 16 vCPUs (AMD EPYC).", "pydefect, finite-size charge corrections, 16 runs: 2 to 5 s each on 4 vCPUs, summing to 48 s.", "Its runs, timed or not, include those on the perfect crystal, and any on an element, but not those behind its hull of competing phases."]}}